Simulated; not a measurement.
{"formula": "Ba2In2Sn5", "space_group": "P4/mmm", "property": "relaxed structure and formation energy", "method": {"name": "r²SCAN", "program": "dft", "known_error": "On alloys and other crystals with few anions or none in our tests, it missed measured formation enthalpies by 0.05 eV per atom and volumes by 1.5% on average. Its competing phases and elements may have used any of our builds. Put on one zero, their energies agreed within 0.13 meV per atom in nine of ten, but about one magnetic run in fifty ended in another state."}, "notes": ["A learned potential took the relaxation's first steps, and DFT finished it. No distortion of lower symmetry was looked for, except any that an order of spins or orbitals brings, so the crystal may be unstable against one.", "The values with spin–orbit coupling rest on a further run, with no atom moved. All the others leave it out.", "The hull is built from a list of measured and predicted phases of these elements, in the same method. Most of those were relaxed by a learned potential and then loosely by DFT, which in a few left the potential's cell as it was.", "The states at the Fermi level are averaged over about 0.1 eV.", "A label such as Ba1 counts that element's sites, in the structure's order.", "The formation energy is relative to bcc Ba, tetragonal In and grey Sn.", "Our list of phases has no other structure of this formula, so none was compared.", "r²SCAN puts grey tin, the reference for Sn, about 0.1 eV per atom too far below white tin, the metal (against the real difference in Mehl et al., arXiv:2010.07168). So a metal's formation energy can be about 0.1 eV too high for each Sn atom, as our fit to measured intermetallics also finds, with a wide scatter. That changes its energy above the hull only where elemental Sn is a competing phase."], "values": {"formation_energy_eV_per_atom": -0.376, "energy_above_hull_meV_per_atom": 114, "cohesive_energy_eV_per_atom": 3.17, "band_gap_eV": 0.0, "states_at_fermi_level_per_eV_per_atom": 0.5, "unenhanced_sommerfeld_coefficient_mJ_per_K2_per_mol_of_atoms": 1.18, "density_g_per_cm3": 6.51, "volume_Å3_per_atom": 31.14, "magnetic_order": "none", "formation_energy_with_spin_orbit_eV_per_atom": -0.378, "band_gap_with_spin_orbit_eV": 0.0, "states_at_fermi_level_with_spin_orbit_per_eV_per_atom": 0.52, "dimensions_of_bonding": 3, "is_polar": false, "nearest_neighbours_Å": {"In–In": 2.82, "In–Sn": 3.0, "Ba–Sn": 3.55, "Ba–In": 3.82}, "neighbours": {"Ba1": "12 Sn at 3.55 Å [cuboctahedron]", "Ba2": "8 In at 3.82 Å and 8 Sn at 3.95 Å", "In": "1 In at 2.82 Å, 4 Sn at 3.00 Å and 4 Ba at 3.82 Å", "Sn1": "4 Ba at 3.55 Å and 8 Sn at 3.55 Å [cuboctahedron]", "Sn2": "2 In at 3.00 Å (113° apart), 6 Sn at 3.55 Å and 4 Ba (2 at 3.55 and 2 at 3.95 Å) [distorted cuboctahedron]"}, "lowest_mixture_of_other_formulas": [{"formula": "BaSn2", "space_group": "P-3m1", "share_of_atoms": 0.5, "formation_energy_eV_per_atom": -0.696, "structure_is_from": "the Materials Project"}, {"formula": "BaIn4", "space_group": "I4/mmm", "share_of_atoms": 0.278, "formation_energy_eV_per_atom": -0.513, "structure_is_from": "the Materials Project"}, {"formula": "Sn", "share_of_atoms": 0.222}], "energy_above_that_mixture_meV_per_atom": 114}, "structure": {"cell": {"a": 5.016, "c": 11.138}, "sites": [["Ba", "1a", 0, 0, 0], ["Ba", "1b", 0, 0, 0.5], ["In", "2h", 0.5, 0.5, 0.3733], ["Sn", "1c", 0.5, 0.5, 0], ["Sn", "4i", 0, 0.5, 0.2256]], "relaxed_in": "r²SCAN", "before_relaxation": {"source": "a calculated one from the Alexandria database", "space_group": "P4/mmm", "cell": {"a": 4.978, "c": 11.482}, "sites": [["Ba", "1a", 0, 0, 0], ["Ba", "1b", 0, 0, 0.5], ["In", "2h", 0.5, 0.5, 0.3761], ["Sn", "1c", 0.5, 0.5, 0], ["Sn", "4i", 0, 0.5, 0.2216]]}}, "notes_on_the_results": {"notes": ["No moments survive from a start with parallel spins."]}, "run_times": {"relaxation_and_ground_state": ["The learned potential PET-MAD, first guess at the structure, which DFT may not use (9 atoms): 19 s on 4 vCPUs (Intel Xeon).", "r²SCAN single point, 4 runs (9 atoms): from 8 s (128 k-points, light settings) to 12 s (128 k-points, spin-polarised, light settings) on 4 vCPUs (Intel Xeon), summing to 44 s.", "r²SCAN relaxation (9 atoms, 128 k-points, 5 steps): 22 s on 4 vCPUs (Intel Xeon).", "r²SCAN relaxation (9 atoms, 294 k-points, 4 steps): 14 s on 16 vCPUs (AMD EPYC).", "r²SCAN single point with band energies (9 atoms, 192 k-points, bands at 102 k-points): 11 s on 16 vCPUs (AMD EPYC).", "r²SCAN single point with density of states (9 atoms, 64 k-points, 512-point k-mesh for the density of states): 18 s on 4 vCPUs (AMD EPYC).", "r²SCAN+SOC single point with density of states (9 atoms, 64 k-points, 512-point k-mesh for the density of states): 18 s on 16 vCPUs (AMD EPYC).", "Together these used 18 vCPU-minutes."]}}